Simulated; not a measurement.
{"formula": "Nb3Br8", "space_group": "P-3m1", "property": "electronic permittivity and Born charges", "method": {"name": "HSE06 perturbation theory, with the ions held, on the structure from r²SCAN+rVV10, in its magnetic order", "program": "dft", "known_error": "In our tests of HSE06 on 15 magnetic insulators, beside four in which it gave no value or didn't finish, the electronic permittivity was typically 6% from the measured one, and no crystal's mean error was much over 10%, except in two compounds of Eu, whose values were 20 and 51% too high, but no tested crystal was made of layers or chains or had a moment on a 4d or 5d metal."}, "notes": ["The structure's stability wasn't tested in HSE06.", "The remaining notes are on the crystal's structure and ground state.", "r²SCAN+rVV10 can choose the wrong magnetic order, or give one to a crystal that really has none."], "caution": "Some of these results are doubtful; see the notes after them.", "values": {"electronic_permittivity": null, "refractive_index": null, "principal_refractive_indices": null, "birefringence": null, "reflectance_below_the_gap": null, "electronic_polarisability_Å3_per_formula_unit": null, "electronic_permittivity_tensor": null, "born_charges_e": null}, "structure": {"cell": {"a": 7.09, "c": 13.031}, "sites": [["Nb", "6i", 0.4679, 0.5321, 0.246], ["Br", "2d", "1/3", "2/3", 0.0942], ["Br", "2d", "1/3", "2/3", 0.646], ["Br", "6i", 0.1633, 0.8367, 0.8637], ["Br", "6i", 0.1673, 0.8327, 0.381]], "relaxed_in": "r²SCAN+rVV10", "starting_structure": "a calculated one from the Materials Cloud three-dimensional crystals database, as copied in the data set Massive Atomic Diversity"}, "ground_state": {"method": "r²SCAN+rVV10", "program": "dft", "energy_above_hull_meV_per_atom": 0, "magnetic_order": "antiferromagnetic", "kind_of_order_is_decided_in_this_method": false}, "notes_on_the_results": {"notes": ["The numbers that follow are only as calculated, and are too unsure to count as results. The response to a field didn't converge with the k-points of our usual mesh, and a run on a finer one gave no result.", "Electronic permittivity ε∞, with the ions held: 8.23 in the plane of a and b and 4.16 along c, with a mean of 6.88. Well below the gap and above the vibrations, the mean gives a refractive index of 2.622, and the birefringence is 0.829, with the lower index for a field along c.", "Born charges in e, as means over directions: Nb +2.54 (principal values +1.18, +2.04 and +4.40), Br1 +0.19 (principal values −0.26, +0.42 and +0.42), Br2 −1.19 (principal values −1.66, −1.66 and −0.26), Br3 −1.52 (principal values −3.63, −0.56 and −0.37), Br4 −0.69 (principal values −2.25, +0.01 and +0.18).", "Where the gap without exact exchange is narrow or closed, as it is here, HSE06's electronic permittivity can be far off.", "The remaining notes are on the crystal's structure and ground state.", "The magnetic order is undecided, since the lowest states are too close to rank with confidence.", "The gap depends on the order: in r²SCAN+rVV10 and on the same k-points, another state, with a net moment of 1.0 μB per formula unit, has a gap that is 0.15 eV narrower.", "Where a spin is spread over several atoms, as here, the gap in r²SCAN+rVV10 was typically about half of HSE06's in our tests."]}, "run_times": {"this_property": ["HSE06 single point (22 atoms, 18 k-points, spin-polarised): 2.5 min on 16 vCPUs (Intel Xeon).", "HSE06 DFPT permittivity and Born charges with their ground state (22 atoms, 18 k-points, spin-polarised): 30 min on 32 vCPUs (AMD EPYC).", "PBEsol+U single point (22 atoms, 36 k-points, spin-polarised): 88 s on 4 vCPUs (Intel Xeon).", "PBEsol+U single point (22 atoms, 81 k-points, spin-polarised): 44 s on 16 vCPUs (Intel Xeon).", "PBEsol+U single point with band energies, 2 runs (22 atoms, 81 k-points, spin-polarised): 44 s (bands at 12 k-points) and 87 s (bands at 52 k-points) on 16 vCPUs (Intel Xeon).", "HSE06 DFPT permittivity and Born charges with their ground state, unfinished (22 atoms, 75 k-points, spin-polarised): 10 h on 32 vCPUs (Intel Xeon).", "Together these used 338 vCPU-hours."]}}